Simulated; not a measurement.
{"formula": "SrCl2", "space_group": "Fm-3m", "property": "the formation energy and the cohesive energy", "method": {"name": "the RPA on formation and cohesion, starting from the crystal as relaxed in r²SCAN+rVV10", "program": "VASP 6.6.1", "as_run": ["VASP calculated the energy by the RPA, with exact exchange, on r²SCAN's orbitals, for the structure that r²SCAN+rVV10 relaxed, and moved no atom."], "by_quantity": ["formation energy, cohesive energy: RPA"], "in_general": "Exact exchange plus correlation in the random-phase approximation (RPA), on r²SCAN's orbitals, for the relaxed crystal, its elements and most free atoms, without vibrations. It takes metals and magnets. In our tests it missed 41 measured formation enthalpies by 0.05 eV per atom on average, and r²SCAN by 0.07. Twelve light insulators' cohesive energies were 0.1 to 0.4 eV per atom below the measurements in Goldzak et al. (2022). VASP gives the exchange and correlation energies. In a second check, our DFT code repeats them for the crystal and most elements, but no free atom. Our own scripts combine and extrapolate runs with several cutoffs, k-meshes, boxes and frozen cores.", "caveats": ["The error is judged from the changes with the k-mesh and from tests against a second program. The cohesive energy's error also has an allowance for the free atoms, which is largest, and partly a guess, for an open d shell. Both errors leave out the RPA's own error.", "The RPA's orbitals, r²SCAN's and not PBEsol's, were chosen here partly because they matched measured energies and volumes slightly better, in tests that may have included this crystal."]}, "notes": ["VASP calculated the energy by the RPA, with exact exchange, on r²SCAN's orbitals, for the structure that r²SCAN+rVV10 relaxed, and moved no atom.", "The error is judged from the changes with the k-mesh and from tests against a second program. The cohesive energy's error also has an allowance for the free atoms, which is largest, and partly a guess, for an open d shell. Both errors leave out the RPA's own error. Between two forms of one formula the elements cancel, which usually leaves an error of 0.01 to 0.025 eV per atom. The calculations went as far as 64 k-points for SrCl₂."], "values": {"formation_energy_by_the_RPA_in_eV_per_atom": -2.85, "cohesive_energy_by_the_RPA_in_eV_per_atom": 4.14}, "structure": {"cell": {"a": 6.95}, "sites": [["Sr", "4a", 0, 0, 0], ["Cl", "8c", 0.25, 0.25, 0.25]], "relaxed_in": "r²SCAN+rVV10", "starting_structure": "a measured one from the Crystallography Open Database"}, "notes_on_the_results": {"notes": ["Formation energy by the RPA: −2.85 ± 0.03 eV per atom, from fcc Sr (space group Fm-3m) and Cl₂ molecules, whose energies were found beforehand. Solid Sr is as r²SCAN+rVV10 relaxed it.", "r²SCAN+rVV10 itself gives a formation energy of −2.923 eV per atom.", "Cohesive energy by the RPA: 4.14 ± 0.05 eV per atom, from free atoms, without zero-point motion. For comparison, it gives 1.53 for fcc Sr and 1.16 for Cl₂ molecules, in eV per atom.", "r²SCAN+rVV10 itself gives a cohesive energy of 4.45 eV per atom. On the same structure as the RPA, exact exchange alone gives 3.3 eV per atom."], "on_the_method": {"uncertainty_of_the_calculation": {"formation energy": "0.03 eV per atom", "cohesive energy": "0.05 eV per atom"}}}, "run_times": {"this_calculation": ["Choice of k-meshes: 2 s on 4 vCPUs (AMD EPYC).", "VASP, r²SCAN ground state, 3 runs (3 atoms): from 13 s (4×4×4 k-mesh) to 16 s (864 k-points) on 16 vCPUs (AMD EPYC), summing to 44 s.", "VASP, RPA@r²SCAN total energy with its ground state (3 atoms, 3×3×3 k-mesh, 400 eV cutoff, all bands, 267 eV response cutoff): 3.9 min on 16 vCPUs (AMD EPYC).", "VASP, RPA@r²SCAN total energy at reduced cutoffs with its ground state, 2 runs (3 atoms, 320 eV cutoff, bands to 220 eV, 150 eV response cutoff): 46 s (3×3×3 k-mesh) and 1.9 min (4×4×4 k-mesh) on 16 vCPUs (Intel Xeon).", "Together these used 1.9 vCPU-hours."]}}